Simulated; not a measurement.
{"formula": "MgV4O4(PO4)4", "space_group": "P-1", "property": "orbital make-up of the electronic states", "method": {"name": "r²SCAN+U (U = 1 eV on V), with Löwdin's projections of the states", "program": "our DFT code", "known_error": "In our tests on eleven compounds of Cr to Ni, VASP's U, which acts on other orbitals than our DFT code's, gave the d states 1 to 9 points more of the valence edge, in one made the lowest empty state another band's, and moved the d states' centre up by up to 0.4 eV and the anion's p down by up to 0.6 in the five where those were compared, while another choice of orbitals often changes a share by 10 to 60% of itself."}, "notes": ["Our DFT code projects the states on free atoms' orbitals, made orthogonal by Löwdin's method, and our own script averages over energy, so counts and shares are approximate.", "A shell's centre is the mean energy of the middle 80% of its filled states, over all its element's atoms, and its marks are the means around their 10% and 90% points. Its count includes its share of the bonds, so a formally empty shell has one too.", "What a shell has below the lowest energy that is counted, as in the 2s bands of N, O and F, is left out, so its count can be short.", "Energies are from the valence-band top, and states are counted down to −12 eV. A shell may have gaps between its marks, so its centre is a mean and needn't be a level. Weight in a distant band can pull a mark far out, and the centre too.", "The U lowers the filled states of the shell that it acts on and raises the empty ones, so these figures depend on its size.", "The shares of the highest filled and the lowest empty state are means over any states that are degenerate with them. Those within 0.3 eV can differ, since a flatter band nearby can outweigh that state.", "The rest of the states lies in shells that aren't named, such as most elements' outer s, or in no orbital, as between the atoms. Most metals' empty p shells aren't projected on, so their neighbours' counts and shares take in part of that weight.", "The remaining notes are on the crystal's structure and ground state.", "r²SCAN+U can choose the wrong magnetic order, or give one to a crystal that really has none.", "A U can give moments to a compound with one d electron that really has none, as it does the metal SrVO₃, and VO₂, whose ions really pair."], "caution": "The crystal's structure or ground state is in some doubt; see the notes after the results.", "values": {"filled_shells": {"V 3d": {"electrons_per_atom": 2.9, "centre_eV": -3.97, "lower_mark_eV": -7.2, "upper_mark_eV": -0.6}, "P 3p": {"electrons_per_atom": 1.0, "centre_eV": -6.06, "lower_mark_eV": -7.3, "upper_mark_eV": -3.0}, "O 2p": {"electrons_per_atom": 4.9, "centre_eV": -3.62, "lower_mark_eV": -7.1, "upper_mark_eV": -1.3}}, "shares_within_0.3_eV_of_the_valence_band_top_percent": {"V 3d": 66, "O 2p": 31, "the rest": 2}, "shares_within_0.3_eV_of_the_conduction_band_bottom_percent": {"V 3d": 78, "O 2p": 17, "P 3p": 2, "the rest": 2}, "shares_of_the_highest_filled_state_percent": {"V 3d": 63, "O 2p": 35, "the rest": 2}, "shares_of_the_lowest_empty_state_percent": {"V 3d": 81, "O 2p": 14, "P 3p": 2, "the rest": 3}, "other_spins_edge_below_the_valence_band_top_eV": 0.81, "other_spins_edge_above_the_conduction_band_bottom_eV": 0.15, "top_and_bottom_have_opposite_spins": false}, "structure": {"cell": {"a": 5.182, "b": 7.191, "c": 10.008, "alpha": 70.08, "beta": 76.36, "gamma": 69.27}, "sites": [["Mg", "1a", 0, 0, 0], ["V", "1d", 0.5, 0, 0], ["V", "1g", 0, 0.5, 0.5], ["V", "2i", 0.4805, 0.2537, 0.2596], ["P", "2i", 0.1206, 0.9409, 0.3169], ["P", "2i", 0.1317, 0.4493, 0.8142], ["O", "2i", 0.1281, 0.7291, 0.4265], ["O", "2i", 0.1636, 0.2414, 0.9316], ["O", "2i", 0.1674, 0.4102, 0.1601], ["O", "2i", 0.1934, 0.416, 0.6657], ["O", "2i", 0.1826, 0.9214, 0.6719], ["O", "2i", 0.2144, 0.9133, 0.1648], ["O", "2i", 0.3148, 0.0282, 0.3516], ["O", "2i", 0.3377, 0.5449, 0.8351], ["O", "2i", 0.33, 0.348, 0.3982], ["O", "2i", 0.3999, 0.8692, 0.9076]], "relaxed_in": "r²SCAN+U (U = 1 eV on V)", "starting_structure": "a calculated one from the Alexandria database"}, "ground_state": {"method": "r²SCAN+U", "program": "our DFT code", "energy_above_hull_meV_per_atom": 64, "magnetic_order": "ferromagnetic", "kind_of_order_is_decided_in_this_method": false}, "notes_on_the_results": {"notes": ["The remaining notes are on the crystal's structure and ground state.", "The magnetic order is undecided, since the lowest states are too close to rank with confidence.", "The gap depends on the order: in r²SCAN+U and on the same k-points, another state, with opposed spins and no net moment, has a gap that is 0.09 eV wider.", "The electrons with a U may settle in several states, and this is the lowest that a search found in this cell."]}, "run_times": {"this_property": ["Our DFT code, r²SCAN+U single point with density of states (29 atoms, 60 k-points, 648-point k-mesh for the density of states, spin-polarised): 3.2 min on 16 vCPUs (AMD EPYC)."]}}